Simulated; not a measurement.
{"formula": "SrMgAsBr", "space_group": "R-3m", "property": "relaxed structure and formation energy", "method": {"name": "r²SCAN+rVV10", "program": "dft", "known_error": "On layered crystals in our tests, it missed measured formation enthalpies by 0.08 eV per atom and volumes by 1.9% on average. Its competing phases and elements may have used any of our builds. Put on one zero, their energies agreed within 0.13 meV per atom in nine of ten, but about one magnetic run in fifty ended in another state."}, "notes": ["The hull is built from a list of measured and predicted phases of these elements, in the same method. Most of those were relaxed by a learned potential and then loosely by DFT, which in a few left the potential's cell as it was.", "Our list of phases has no other structure of this formula, so none was compared.", "The gap in r²SCAN+rVV10 is typically 20 to 30% too narrow, by our tests."], "values": {"formation_energy_eV_per_atom": -1.607, "energy_above_hull_meV_per_atom": 28, "cohesive_energy_eV_per_atom": 3.68, "band_gap_eV": 2.21, "gap_is_direct": false, "least_direct_gap_eV": 2.75, "density_g_per_cm3": 3.84, "volume_Å3_per_atom": 28.88, "magnetic_order": "none", "dimensions_of_bonding": 2, "is_polar": false, "nearest_neighbours_Å": {"Mg–As": 2.68, "Sr–Br": 3.02}, "neighbours": {"Sr": "3 Br at 3.02 Å and 3 As at 3.21 Å [SrBr₃As₃ octahedron, angles 87 to 94°]", "Mg": "4 As (3 at 2.68 and 1 at 2.70 Å) [MgAs₄ tetrahedron]", "As": "4 Mg (3 at 2.68 and 1 at 2.70 Å) and 3 Sr at 3.21 Å", "Br": "3 Sr at 3.02 Å"}, "shortest_distances_of_other_pairs_Å": {"Mg–Mg": 3.18, "Sr–Mg": 3.75}, "lowest_mixture_of_other_formulas": [{"formula": "SrMg2As2", "space_group": "P-3m1", "share_of_atoms": 0.625, "formation_energy_eV_per_atom": -1.161, "structure_is_from": "the Materials Project"}, {"formula": "SrBr2", "space_group": "P4/n", "share_of_atoms": 0.375, "formation_energy_eV_per_atom": -2.424, "structure_is_from": "the Materials Project"}], "energy_above_that_mixture_meV_per_atom": 28}, "structure": {"cell": {"a": 4.434, "c": 40.697}, "sites": [["Sr", "6c", 0, 0, 0.0907], ["Mg", "6c", 0, 0, 0.3101], ["As", "6c", 0, 0, 0.3764], ["Br", "6c", 0, 0, 0.2032]], "relaxed_in": "r²SCAN+rVV10", "before_relaxation": {"source": "a calculated one from the Alexandria database", "space_group": "R-3m", "cell": {"a": 4.483, "c": 43.449}, "sites": [["Sr", "6c", 0, 0, 0.0857], ["Mg", "6c", 0, 0, 0.3114], ["As", "6c", 0, 0, 0.3741], ["Br", "6c", 0, 0, 0.2103]]}}, "notes_on_the_results": {"notes": ["DFT reaches this structure both by itself and after a learned potential has taken the relaxation's first steps. No distortion of lower symmetry was looked for, except any that an order of spins or orbitals brings, so the crystal may be unstable against one.", "Through its 3 As and 3 Br, Sr shares edges with 6 Sr and 3 Mg, and corners with 6 Mg. Through its 4 As, Mg shares edges with 3 Sr and 3 Mg, and corners with 6 Sr and 6 Mg (Mg–As–Mg 111°).", "The strongest bonds, judged by their lengths, form layers, and the shortest contact between those is Br–Br at 3.92 Å.", "The formation energy is relative to fcc Sr (ferromagnetic in r²SCAN+rVV10, unlike the real metal; the moments lower that metal by about 8 meV per Sr atom), hcp Mg, grey As and solid Br₂.", "No moments survive from a start with parallel spins.", "The band gap is indirect, from Γ to the zone-boundary point k = (0, 0.5, 1). The least direct gap lies at the zone-boundary point k = (0, 0.5, 1). Here k is in the reciprocal axes of the conventional cell."]}, "run_times": {"relaxation_and_ground_state": ["The learned potential PET-MAD, first guess at the structure, which DFT may not use (8 atoms): 11 s on 4 vCPUs (AMD EPYC).", "r²SCAN+rVV10 single point, 2 runs (8 atoms, 49 k-points, spin-polarised): 10 s each on 4 vCPUs (Intel Xeon).", "r²SCAN+rVV10 relaxation, 3 runs (8 atoms): from 7 s (49 k-points, 4 steps) to 15 s (25 k-points, 5 steps) on 4 vCPUs (Intel Xeon), summing to 35 s.", "r²SCAN+rVV10 relaxation (8 atoms, 196 k-points, 3 steps): 6 s on 16 vCPUs (Intel Xeon).", "r²SCAN+rVV10 single point with band energies, 2 runs (8 atoms, 49 k-points): 6 s (bands at 14 k-points) and 12 s (bands at 41 k-points) on 4 vCPUs.", "Together these used 7.2 vCPU-minutes."]}}